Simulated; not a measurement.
{"formula": "V5Si3N", "space_group": "P6_3/mcm", "property": "orbital make-up of the electronic states", "method": {"name": "r²SCAN, with Löwdin's projections of the states", "program": "our DFT code", "known_error": "In our tests on 61 crystals, our DFT code and VASP agreed within 0.05 eV on a centre and 1 point on a share nine times in ten, but another choice of orbitals often changes a share by 10 to 60% of itself, and typically moves a centre by 0.1 eV, or by 0.3 for an early metal's d and 0.7 for a metal's p."}, "notes": ["Our DFT code projects the states on free atoms' orbitals, made orthogonal by Löwdin's method, and our own script averages over energy, so counts and shares are approximate.", "A shell's centre is the mean energy of the middle 80% of its filled states, over all its element's atoms, and its marks are the means around their 10% and 90% points. Its count includes its share of the bonds, so a formally empty shell has one too.", "What a shell has below the lowest energy that is counted, as in the 2s bands of N, O and F, is left out, so its count can be short.", "Energies are from the Fermi level, and states are counted down to −12 eV. A shell may have gaps between its marks, so its centre is a mean and needn't be a level. Weight in a distant band can pull a mark far out, and the centre too.", "Densities of states are of both spins, and are converged to about 5%, except beside narrow peaks and in dips. Those at the Fermi level are averaged over about 0.1 eV, so beside a steep edge they take in its tail.", "The rest of the states lies in shells that aren't named, such as most elements' outer s, or in no orbital, as between the atoms. Most metals' empty p shells aren't projected on, so their neighbours' counts and shares take in part of that weight."], "structure": {"cell": {"a": 7.052, "c": 4.929}, "sites": [["V", "4d", "1/3", "2/3", 0], ["V", "6g", 0.2279, 0, 0.25], ["Si", "6g", 0.5902, 0, 0.25], ["N", "2b", 0, 0, 0]], "relaxed_in": "r²SCAN", "starting_structure": "a calculated one from the Materials Project"}, "values": {"filled_shells": {"V 3d": {"electrons_per_atom": 4.0, "centre_eV": -2.41, "lower_mark_eV": -6.0, "upper_mark_eV": -0.4}, "Si 3p": {"electrons_per_atom": 3.0, "centre_eV": -4.02, "lower_mark_eV": -7.3, "upper_mark_eV": -2.1}, "N 2p": {"electrons_per_atom": 4.0, "centre_eV": -6.01, "lower_mark_eV": -7.7, "upper_mark_eV": -3.4}}, "states_at_the_fermi_level_per_eV_per_atom": 0.65, "mean_states_per_eV_per_atom_in_ranges_from_the_fermi_level": {"−1.5 to 0 eV": 0.56, "−0.3 to 0 eV": 0.62, "0 to 0.3 eV": 0.77, "0 to 1.5 eV": 0.83}, "shares_at_the_fermi_level_percent": {"V 3d": 91, "Si 3p": 3, "N 2p": 1, "the rest": 5}, "states_at_the_fermi_level_per_eV_per_atom_of_its_element": {"V 3d": 1.06, "Si 3p": 0.049, "N 2p": 0.07}}, "ground_state": {"method": "r²SCAN", "program": "our DFT code", "energy_above_hull_meV_per_atom": 33, "magnetic_order": "none"}, "notes_on_the_results": {"notes": ["Within 1.5 eV of the Fermi level the density of states, per eV and atom and averaged over about 0.1 eV, is highest (1.09) at the upper end of that range. Within 1.5 eV of the Fermi level it is lowest (0.40) at −0.95 eV."]}, "run_times": {"this_property": ["Our DFT code, r²SCAN single point with density of states (18 atoms, 252 k-points, 1,573-point k-mesh for the density of states): 17 s on 16 vCPUs (AMD EPYC)."]}}